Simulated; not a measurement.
{"material": "amorphous SiO₂/largely crystalline HfO₂ with an oxide layer of 75% Sr and 25% Li", "family": "dipole layers between amorphous silica and largely crystalline hafnia", "design": {"dopant": "Sr", "codopant": "Li", "share": 25}, "added_cations_1e14_per_cm2": {"Li": 1.81, "Sr": 5.44}, "method": "Learned potentials made this structure. NEP89 quenched the two films, and PET-MAD relaxed them, and then, with every mass set to 25 u, melted the middle of the stack at 5000 K, held it at 3200 K for 4.5 ps, cooled it to 1400 K in 9 ps and then to 100 K, and relaxed it. r²SCAN at 500 eV (PAW, Γ point, dipole correction) then relaxed it for up to 12 steps, towards 0.12 eV/Å. Atoms tagged 0 stayed where the potentials put them, and those tagged 2 moved as one body. The undoped stacks' and crystalline oxides' values were calculated beforehand in the DFT code, with the same PAW files. A threshold shift is the vacuum step of a blank, which is the same stack with a layer of HfO₂, less this stack's.", "check_against_measurements": "This method missed its check: for six elements, differences between mean shifts were 0.32 V off, where 0.25 was allowed and predicting no change gives 0.44. That supports a large change's direction, and not its size. The other quantities are unchecked. No measured shift was compared for Li. Measured with Sr alone, in other stacks: the most negative of five caps of unknown dose (Kirsch et al., Applied Physics Letters, 2008), whose shifts were 0.25 to 0.6 V in size (Sivasubramani et al., VLSI Symposium 2007).", "limits": "There is no silicon channel, gate metal or fixed charge, and the layer was put at the interface by hand. The potentials have no explicit long-range electrostatics. PET-MAD's energies favour large dipoles more than r²SCAN's do, so it probably exaggerates differences between layers. The slab's free faces can set its gap. The melt's height is fixed by an assumed volume for each oxide, which the added thickness mostly repeats.", "note": "This is one small glass. Its step scatters from glass to glass by 0.6 to 1.2 V, depending on the layer, so only the mean of many is a prediction. A state's shares are as the DFT code divides it among the atoms, and another division would give other shares.", "zero_of_the_shifts": "The blank only adds HfO₂ to HfO₂, which should shift nothing, yet its vacuum step lies 0.26 ± 0.05 V from that of the stack with no layer, for an unknown cause. So the zero of these shifts is unsure by about that much, and those from the blank were mostly more negative than the measured ones.", "threshold_shift_of_all_cells_V": {"mean": -1.219, "standard_error": 0.075, "cells": 128, "mean_from_the_stack_with_no_layer": -0.954}, "r2SCAN": {"vacuum_step_hafnia_less_silica_eV": -1.29, "slab_gap_eV": 4.073, "highest_filled_state_shares": {"O": 0.92, "Si": 0.0, "Hf": 0.07, "Sr": 0.01, "Li": 0.0}, "lowest_empty_state_shares": {"O": 0.42, "Si": 0.0, "Hf": 0.57, "Sr": 0.0, "Li": 0.0}, "threshold_shift_V": -0.125, "largest_force_left_eV_per_angstrom": 0.098, "dopants": {"Li": {"effective_coordination_number": 3.51, "oxygen_bond_angstrom": 1.917, "share_of_its_oxygens_on_Si": 0.62, "share_of_its_oxygens_on_Hf": 0.5}, "Sr": {"effective_coordination_number": 4.95, "oxygen_bond_angstrom": 2.507, "share_of_its_oxygens_on_Si": 0.55, "share_of_its_oxygens_on_Hf": 0.62}}, "Si_O_Si_bridges": 41, "oxygens_on_one_Si": 13, "O_O_bonds": 0}, "structure_from_the_learned_potentials": {"cell_angstrom": [10.5, 10.5, 29.0], "elements": "O O O O O Si Si O Si Si Si O Si Si O O O Si O Si Si O O Si Si Si O O O O O Si O O O O O O O O Si O O O Si O O O O O O O O Si O O O Si Si O Si Si Si O Si O Si O O O O O Hf O O O Hf O Hf O O O O O O O Hf O O O Hf Hf O O O O Hf O O O O O O Hf Hf O Hf O Hf O O Hf O O Hf Hf O O Hf O Hf O Hf O Hf O Hf O O Hf O Hf O O Hf O O O O O O O Hf Hf Sr O O Li Sr O Sr O Li O O Sr Sr O Sr", "tags": "101011000000111100101101001100010011001110100001010111001011010010110110211222221212112212212221212111111112222111222112211211122212121221211211111111111111111", "positions_angstrom": [[6.83, 4.534, 12.657], [6.463, 9.793, 5.419], [4.046, 2.4, 12.618], [7.145, 3.904, 5.8], [1.51, 1.735, 12.808], [9.994, 3.056, 8.793], [5.062, 9.721, 6.257], [4.737, 3.018, 6.343], [2.286, 0.317, 6.337], [1.471, 7.931, 7.606], [6.609, 5.971, 8.692], [3.157, 4.156, 8.073], [3.13, 5.446, 11.656], [1.066, 8.743, 10.706], [1.247, 8.039, 9.234], [2.348, 2.963, 10.48], [5.326, 6.929, 8.318], [5.747, 4.28, 6.535], [2.579, 9.024, 11.294], [3.699, 2.698, 7.533], [6.033, 9.736, 11.348], [5.257, 0.606, 10.866], [3.79, 0.089, 5.701], [2.608, 2.783, 12.15], [8.681, 3.822, 6.368], [6.807, 9.943, 8.686], [7.112, 10.217, 12.433], [2.688, 0.634, 15.102], [4.597, 8.189, 6.147], [6.177, 4.528, 8.086], [0.676, 4.201, 8.712], [5.727, 1.748, 9.77], [8.748, 3.639, 7.988], [8.982, 10.395, 5.48], [2.323, 5.569, 10.249], [6.884, 5.697, 10.256], [1.889, 9.407, 7.048], [8.011, 6.479, 7.972], [9.926, 2.285, 10.118], [7.057, 1.016, 9.128], [2.159, 4.198, 9.397], [4.516, 2.015, 8.752], [5.738, 0.525, 14.918], [9.978, 0.842, 7.696], [9.97, 1.032, 6.08], [5.452, 10.163, 7.796], [8.366, 7.775, 5.657], [0.328, 1.678, 15.126], [2.732, 6.909, 7.354], [5.056, 8.628, 11.952], [0.962, 0.732, 5.473], [0.247, 10.076, 10.556], [8.896, 8.487, 13.774], [0.02, 8.407, 13.505], [9.45, 2.54, 5.721], [2.49, 1.681, 7.21], [3.23, 6.796, 12.516], [7.912, 9.303, 5.998], [3.529, 8.422, 12.442], [6.725, 9.067, 10.028], [9.066, 6.73, 6.712], [6.16, 4.592, 11.228], [4.341, 6.862, 7.008], [4.889, 5.607, 6.103], [1.382, 0.835, 14.217], [9.337, 5.275, 6.03], [9.314, 2.196, 14.811], [0.611, 9.962, 13.681], [0.046, 7.358, 7.042], [4.596, 4.977, 11.218], [9.25, 3.172, 13.548], [7.828, 9.237, 7.632], [9.54, 9.428, 22.041], [9.856, 7.776, 17.81], [2.202, 3.161, 19.17], [0.152, 0.678, 21.761], [6.871, 7.678, 23.132], [5.72, 2.428, 23.571], [4.28, 2.426, 22.051], [2.912, 9.42, 23.514], [5.453, 5.712, 15.615], [0.467, 5.929, 23.577], [8.575, 2.803, 16.107], [5.72, 5.932, 23.571], [8.467, 0.873, 14.368], [7.604, 4.135, 18.161], [6.872, 4.179, 23.137], [2.91, 5.923, 23.525], [9.742, 9.35, 19.937], [0.153, 4.177, 21.764], [9.537, 2.429, 22.044], [0.373, 7.712, 19.491], [2.874, 0.677, 21.566], [5.4, 4.176, 21.755], [2.911, 2.419, 23.53], [3.136, 8.27, 16.721], [9.538, 5.929, 22.04], [1.859, 8.968, 19.145], [0.468, 2.426, 23.581], [7.963, 9.088, 16.407], [4.536, 0.246, 17.524], [4.756, 2.315, 19.847], [9.852, 0.705, 17.836], [4.158, 9.891, 15.657], [6.437, 7.112, 16.406], [2.354, 4.383, 12.629], [7.329, 9.732, 14.551], [5.401, 7.675, 21.746], [4.283, 5.924, 22.051], [2.877, 7.664, 21.565], [8.159, 2.432, 23.509], [6.182, 7.7, 19.743], [4.194, 4.191, 17.476], [9.957, 2.637, 19.88], [1.62, 7.674, 23.15], [1.618, 4.173, 23.157], [8.128, 4.178, 21.552], [1.874, 6.213, 19.021], [3.968, 4.104, 19.286], [8.127, 0.682, 21.552], [6.868, 0.679, 23.134], [5.262, 7.726, 17.95], [8.636, 9.713, 18.197], [8.159, 9.429, 23.502], [0.683, 4.294, 19.561], [4.544, 6.101, 19.893], [5.53, 0.512, 19.146], [2.875, 4.166, 21.573], [0.469, 9.426, 23.578], [4.284, 9.425, 22.043], [6.999, 9.485, 19.425], [1.62, 0.674, 23.152], [10.29, 4.197, 17.811], [0.156, 7.679, 21.756], [8.844, 5.658, 17.842], [5.72, 9.428, 23.564], [8.16, 5.932, 23.504], [0.53, 7.288, 14.541], [8.13, 7.676, 21.549], [4.514, 9.196, 19.908], [7.438, 6.86, 18.514], [5.398, 0.678, 21.749], [8.833, 2.48, 18.112], [3.32, 7.751, 18.629], [6.229, 2.069, 13.059], [5.768, 8.473, 15.114], [9.812, 5.909, 19.888], [0.384, 0.655, 9.203], [9.509, 0.937, 11.963], [8.306, 6.181, 15.989], [2.942, 6.549, 15.05], [0.328, 7.892, 11.948], [9.576, 7.787, 15.864], [6.257, 3.048, 10.593], [3.352, 8.842, 13.961], [6.019, 3.463, 16.331], [8.843, 5.516, 13.609], [7.267, 1.199, 18.294], [1.335, 0.794, 19.369]]}, "structure_after_r2SCAN": {"cell_angstrom": [10.5, 10.5, 29.0], "elements": "O O O O O Si Si O Si Si Si O Si Si O O O Si O Si Si O O Si Si Si O O O O O Si O O O O O O O O Si O O O Si O O O O O O O O Si O O O Si Si O Si Si Si O Si O Si O O O O O Hf O O O Hf O Hf O O O O O O O Hf O O O Hf Hf O O O O Hf O O O O O O Hf Hf O Hf O Hf O O Hf O O Hf Hf O O Hf O Hf O Hf O Hf O Hf O O Hf O Hf O O Hf O O O O O O O Hf Hf Sr O O Li Sr O Sr O Li O O Sr Sr O Sr", "tags": "101011000000111100101101001100010011001110100001010111001011010010110110211222221212112212212221212111111112222111222112211211122212121221211211111111111111111", "positions_angstrom": [[6.784, 4.54, 12.659], [6.463, 9.793, 5.419], [4.035, 2.386, 12.558], [7.145, 3.904, 5.8], [1.496, 1.733, 12.761], [10.001, 3.05, 8.782], [5.062, 9.721, 6.257], [4.737, 3.018, 6.343], [2.286, 0.317, 6.337], [1.471, 7.931, 7.606], [6.609, 5.971, 8.692], [3.157, 4.156, 8.073], [3.116, 5.445, 11.637], [1.041, 8.728, 10.701], [1.24, 8.036, 9.228], [2.338, 2.96, 10.451], [5.326, 6.929, 8.318], [5.747, 4.28, 6.535], [2.552, 9.025, 11.281], [3.699, 2.698, 7.533], [6.015, 9.723, 11.331], [5.252, 0.596, 10.844], [3.79, 0.089, 5.701], [2.595, 2.775, 12.111], [8.681, 3.822, 6.368], [6.807, 9.943, 8.686], [7.084, 10.21, 12.421], [2.671, 0.654, 15.054], [4.597, 8.189, 6.147], [6.177, 4.528, 8.086], [0.676, 4.201, 8.712], [5.727, 1.748, 9.766], [8.748, 3.639, 7.988], [8.982, 10.395, 5.48], [2.304, 5.572, 10.234], [6.882, 5.696, 10.256], [1.889, 9.407, 7.048], [8.011, 6.479, 7.972], [9.935, 2.27, 10.102], [7.059, 1.017, 9.122], [2.156, 4.2, 9.387], [4.516, 2.015, 8.752], [5.712, 0.554, 14.889], [9.978, 0.842, 7.696], [9.97, 1.032, 6.08], [5.452, 10.163, 7.796], [8.366, 7.775, 5.657], [0.306, 1.695, 15.068], [2.732, 6.909, 7.354], [5.03, 8.613, 11.915], [0.962, 0.732, 5.473], [0.192, 10.043, 10.557], [8.885, 8.512, 13.748], [0.008, 8.414, 13.486], [9.45, 2.54, 5.721], [2.49, 1.681, 7.21], [3.211, 6.793, 12.499], [7.912, 9.303, 5.998], [3.508, 8.416, 12.421], [6.727, 9.06, 10.02], [9.066, 6.73, 6.712], [6.139, 4.594, 11.219], [4.341, 6.862, 7.008], [4.889, 5.607, 6.103], [1.362, 0.845, 14.17], [9.337, 5.275, 6.03], [9.296, 2.232, 14.762], [0.598, 9.969, 13.643], [0.046, 7.358, 7.042], [4.579, 4.986, 11.18], [9.241, 3.194, 13.488], [7.828, 9.237, 7.632], [9.502, 9.503, 21.998], [9.823, 7.839, 17.779], [2.166, 3.239, 19.134], [0.115, 0.753, 21.719], [6.834, 7.753, 23.089], [5.682, 2.503, 23.528], [4.243, 2.501, 22.009], [2.874, 9.495, 23.471], [5.42, 5.769, 15.595], [0.43, 6.004, 23.534], [8.578, 2.864, 16.056], [5.683, 6.006, 23.528], [8.423, 0.918, 14.342], [7.584, 4.194, 18.103], [6.834, 4.254, 23.094], [2.873, 5.998, 23.482], [9.72, 9.429, 19.893], [0.116, 4.252, 21.722], [9.499, 2.504, 22.001], [0.343, 7.785, 19.454], [2.837, 0.752, 21.523], [5.363, 4.251, 21.713], [2.874, 2.494, 23.487], [3.108, 8.302, 16.671], [9.501, 6.004, 21.997], [1.831, 9.035, 19.087], [0.43, 2.501, 23.538], [7.936, 9.134, 16.381], [4.541, 0.278, 17.484], [4.719, 2.377, 19.806], [9.828, 0.769, 17.785], [4.137, 9.917, 15.615], [6.407, 7.162, 16.382], [2.353, 4.37, 12.601], [7.309, 9.762, 14.529], [5.364, 7.75, 21.703], [4.245, 5.999, 22.008], [2.84, 7.739, 21.523], [8.121, 2.507, 23.466], [6.144, 7.765, 19.704], [4.16, 4.255, 17.442], [9.926, 2.706, 19.837], [1.582, 7.749, 23.108], [1.581, 4.248, 23.114], [8.09, 4.253, 21.509], [1.838, 6.278, 18.984], [3.934, 4.165, 19.249], [8.09, 0.757, 21.509], [6.831, 0.754, 23.092], [5.236, 7.813, 17.911], [8.612, 9.782, 18.159], [8.121, 9.504, 23.459], [0.648, 4.374, 19.522], [4.504, 6.174, 19.853], [5.508, 0.574, 19.11], [2.838, 4.241, 21.53], [0.431, 9.501, 23.536], [4.247, 9.5, 22.0], [6.969, 9.543, 19.369], [1.583, 0.749, 23.11], [10.267, 4.272, 17.772], [0.118, 7.754, 21.714], [8.817, 5.728, 17.802], [5.683, 9.503, 23.522], [8.122, 6.007, 23.461], [0.512, 7.308, 14.536], [8.092, 7.751, 21.507], [4.479, 9.268, 19.87], [7.386, 6.882, 18.497], [5.361, 0.753, 21.707], [8.812, 2.543, 18.065], [3.289, 7.816, 18.586], [6.209, 2.07, 13.038], [5.754, 8.509, 15.07], [9.784, 5.986, 19.848], [0.33, 0.646, 9.229], [9.48, 0.933, 11.954], [8.276, 6.243, 15.948], [2.909, 6.544, 15.04], [0.325, 7.869, 11.943], [9.539, 7.834, 15.835], [6.254, 3.05, 10.584], [3.337, 8.844, 13.936], [5.996, 3.509, 16.301], [8.807, 5.541, 13.572], [7.24, 1.273, 18.257], [1.306, 0.868, 19.342]]}, "run_times": ["melt and quench of 2 cells with the learned potential PET-MAD, 64 runs (159 atoms): 2,457 to 6,247 s each on 4 vCPUs (AMD EPYC, Intel Xeon).", "r²SCAN relaxation, 128 runs (159 atoms): 148 to 805 s each on 16 vCPUs (AMD EPYC, Intel Xeon).", "HSE06 single point, 4 runs (159 atoms): 485 to 818 s each on 16 vCPUs (AMD EPYC, Intel Xeon)."]}